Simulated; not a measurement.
{"formula": "MoO3", "space_group": "Cmcm", "property": "vacancy", "of": {"defect": "O vacancy", "site": ["O", "4c", 0, 0.2239, 0.25], "charge": 0}, "method": {"name": "r²SCAN+rVV10 supercell, relaxed in a fixed cell", "program": "dft", "known_error": "In 25 pure metals the vacancy's energy was 0.3 eV from the measured one on average and up to 1.1 eV off, and O's in twelve oxides 0.8 eV and up to 1.9; no alloy or metallic compound was checked, and of magnetic compounds only two oxides, whose O vacancies were 0.3 and 0.9 eV too high."}, "notes": ["It is in a supercell of 96 atoms that repeats every 11.2 Å.", "This functional tends to spread electrons that may really be localised, with a distortion and a deep level, and no starting structure was made to localise one.", "Only the neutral defect was calculated, though in a crystal with a gap a charged one may cost less.", "An element's sites are numbered in the order in which the structure lists them."], "caution": "Some of these results are doubtful; see the notes after them.", "values": {"formation_energy_with_its_atom_put_in_its_element_eV": 0.54, "the_same_with_no_atom_moved_eV": 3.79, "element_as": "O₂ molecules", "change_of_net_moment_muB": 0.0}, "structure": {"cell": {"a": 3.744, "b": 14.083, "c": 3.725}, "sites": [["Mo", "4c", 0, 0.1058, 0.25], ["O", "4c", 0, 0.2239, 0.25], ["O", "4c", 0, 0.5847, 0.25], ["O", "4c", 0, 0.931, 0.25]], "relaxed_in": "r²SCAN+rVV10", "starting_structure": "a calculated one from the Materials Project"}, "ground_state": {"method": "r²SCAN+rVV10", "program": "dft", "energy_above_hull_meV_per_atom": 47, "magnetic_order": "none"}, "notes_on_the_results": {"notes": ["Another defect let the crystal relax to a form that is 9 meV per atom lower, so the crystal is unstable at 0 K, and these numbers are for the undistorted form.", "Of the sites that DFT relaxed, the cheapest is O1.", "Relaxing moves the nearest atom, Mo, by 0.55 Å outwards. The distances that shorten by 0.4 Å or more, to under 3.6 Å, are 1 Mo–O from 2.46 to 1.92 Å, 4 O–O from 3.28 to 2.83 Å and 1 O–O from 3.74 to 3.15 Å. Further out, 2 O move by 0.6 Å.", "The crystal's gap in r²SCAN+rVV10 is 0.34 eV, and the vacancy leaves 2.0 electrons in the conduction band or near it. Electrons or holes crowd the band of so small a cell, and an estimate of that, 0.74 eV, has been taken off the energy. Even so, the vacancy's energy can lie 0.5 eV from a lone one's.", "A learned potential (PET-OMat) gave DFT its first guesses. It finds the crystal itself ready to distort, which may be its own error, so it didn't look for other minima, and one may be lower. From the undistorted crystal, DFT reached the same energy. Also relaxed: O2, 0.41 eV higher (its largest move is O's 0.58 Å and its highest filled level lies about 0.7 eV above the valence band). A further site was relaxed only with that potential, which puts O3 higher, though it can misrank them.", "The crystal lies above a mixture that has elemental O, so O's chemical potential in it may be above the element's, which would raise the energy by as much.", "The remaining notes are on the crystal's structure and ground state.", "The crystal lies 47 meV per atom above another structure of this formula, in space group P2_1/c.", "In r²SCAN+rVV10, a gap as narrow as this crystal's is often half the real one, or less."]}, "run_times": {"this_property": ["The learned potential PET-OMat, relaxations of a supercell with a vacancy (95 atoms, 3 defect positions): 2.1 min on 16 vCPUs (AMD EPYC).", "r²SCAN+rVV10 relaxation in a fixed cell, 5 runs (2×2×2 k-mesh): from 42 s (95 atoms, 7 steps) to 82 s (95 atoms, 13 steps) on 16 vCPUs (AMD EPYC), summing to 4.8 min.", "r²SCAN+rVV10 single point, 11 runs (95 atoms): from 22 s (2×2×2 k-mesh) to 71 s (32 k-points) on 16 vCPUs (AMD EPYC), summing to 7.7 min.", "r²SCAN+rVV10 single point, 2 runs (8 atoms): 8 s (96 k-points) and 10 s (384 k-points) on 4 vCPUs (AMD EPYC).", "Together these used 3.9 vCPU-hours.", "Its runs, timed or not, include those on the perfect crystal, but not any shared ones behind its element's energy."]}}